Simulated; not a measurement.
{"formula": "CsCuScS3", "space_group": "Cmcm", "property": "Bader charges", "method": {"name": "r²SCAN, with Bader's analysis of the density", "program": "our DFT code", "known_error": "In our tests on over 100 crystals, our DFT code's and VASP's mean charges of an element differed by 0.01 e in the median, and by about 0.3 e at most, in perchlorates, where our DFT code's match a calculation with all the electrons."}, "notes": ["Sites are numbered by element in the order of the structure's list, and are given only where an element's atoms differ by 0.05 e or more.", "A Bader charge is not an oxidation state: in a salt it's usually smaller, and in an alloy it also counts how the atoms share the space.", "Our own script averages the atoms' charges, and gives any maximum of the density on a bond between two like atoms of a non-metal or metalloid to those atoms.", "Electrons between the atoms, as in an electride, count as an atom's unless the density has a maximum there.", "The remaining notes are on the crystal's structure and ground state.", "r²SCAN can give a metal moments that are too large, or that the real one lacks, and can choose the wrong order."], "caution": "The crystal's structure or ground state is in some doubt; see the notes after the results.", "structure": {"cell": {"a": 3.809, "b": 15.226, "c": 10.112}, "sites": [["Cs", "4c", 0, 0.2611, 0.25], ["Cu", "4c", 0, 0.5419, 0.25], ["Sc", "4a", 0, 0, 0], ["S", "4c", 0, 0.9583, 0.25], ["S", "8f", 0, 0.3894, 0.5512]], "relaxed_in": "r²SCAN", "starting_structure": "a calculated one, made by putting other elements into a structure from the Materials Project or the Crystallography Open Database and relaxing it with the learned potential PET-OMat"}, "values": {"mean_charges_e": {"Cs": 0.82, "Cu": 0.6, "Sc": 1.87, "S": -1.1}, "charges_of_unlike_sites_e": {"S1": -1.02, "S2": -1.13}, "mean_basin_volumes_Å3": {"Cs": 35.6, "Cu": 12.6, "Sc": 10.1, "S": 29.4}}, "ground_state": {"method": "r²SCAN", "program": "our DFT code", "energy_above_hull_meV_per_atom": 22, "magnetic_order": "antiferromagnetic", "kind_of_order_is_decided_in_this_method": false}, "notes_on_the_results": {"notes": ["The remaining notes are on the crystal's structure and ground state.", "The magnetic order is undecided, since the lowest states are too close to rank with confidence."]}, "run_times": {"this_property": ["Our DFT code, r²SCAN single point with Bader charges (24 atoms, 160 k-points, spin-polarised): 2.5 min on 16 vCPUs (Intel Xeon)."]}}